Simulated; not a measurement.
{"molecule": "IrF6", "what": "How iridium hexafluoride ionises, takes up an electron and breaks into ions, in the gas", "formula": "F6Ir", "about": "Each species is calculated as one molecule in vacuum, in its lowest form found. Molecules are chosen to fill series, and some have never been made.", "series": ["The ions of MF6, in the gas", "The ions of IrFₙ, in the gas", "Ions by the loss of F from MF6, in the gas", "Ions by the loss of F from IrFₙ, in the gas"], "method": {"program": "PySCF 2.15.1, with density fitting. Our own code converges most of its orbitals, by direct minimisation, moves the atoms, and does some of its sums in a faster order.", "structures": "Relaxed in ωB97X-D3(BJ) and def2-TZVP (def2-SVP on C and H past 12 atoms), with core potentials beyond Kr, and with diffuse s and p functions for an anion. Differences of its forces gave the harmonic vibrations. Hirshfeld's charges and spins rest on spherical, spin-restricted Hartree–Fock atoms in their ground configurations, with fractional fillings.", "search": "A neutral's shapes, conformers and spins were searched with the learned potential OrbMol-v2, and then with DFT. Each ion was relaxed in its likely spins, first in def2-SVP, from the neutral's structure, from forms that the potential proposed and, with up to 8 atoms, from stretched and bent ones. It's the lowest form that any start reached, even if its bonds changed. Other isomers weren't searched for, and may lie lower.", "energies": "Differences of single points on those structures, with all electrons and scalar relativity (X2C), in x2c-TZVPPall with diffuse s, p and d functions (on H, x2c-TZVPall with a diffuse s). Each electronic state is the lowest found in ωB97X-D3(BJ), and the other methods start from it. Open shells are unrestricted, and so is a singlet where that was found to lower it. The main method is ωB97M-V, whose VV10 term is added after convergence, and B2GP-PLYP is a double hybrid. Each species has the spin that is lowest in ωB97M-V, unless all three other functionals put another lower. PBE0, and r²SCAN more so, tend to spread a hole or an extra electron too widely, which makes such ions too stable. An anion counts only if it holds its electron, in ωB97M-V and at its own structure, since the energy of one that doesn't depends on the basis.", "shared_terms": "Every method's value includes the same spin–orbit shift, from two-component X2C with Boettger's screening, in a split-valence basis, with 30% exact and 70% non-collinear Slater exchange, whose spin part is scaled where a transition metal's spin would otherwise change. In tests that scaling itself lowered a state by up to 0.14 eV (2% of an ionisation energy), and which states had it isn't recorded. The shift can also miss much of a degenerate level's lowering, which matters most in small radicals of heavy metals. Adiabatic values and thresholds are for 0 K, with the same unscaled zero-point energies. Vertical ones have none. An affinity is positive where the anion lies below the neutral.", "neutrals_whose_search_was_refined_in_PBE0-D3(BJ)_in_dft": ["IrF6", "IrF5"]}, "checks_against_measurements": ["On 24 measured vertical ionisation energies of transition metals' compounds (d⁰ and d¹⁰ halides and oxides, metallocenes and two carbonyls), ωB97M-V is off by a mean of 0.22 eV (2.3%), which passes the limit of 5% that was set beforehand, as do its trends. It had no case like this one, so this counts as unchecked.", "On 23 measured adiabatic ionisation energies of transition metals' compounds (small oxides, carbonyls, Cp compounds and three monofluorides), ωB97M-V is off by a mean of 0.22 eV (2.9%), which passes the limit of 5% that was set beforehand, as do its trends. It had no case like this one, so this counts as unchecked.", "On 36 measured adiabatic electron affinities of transition metals' compounds (mostly oxides and carbonyls, with only two halides), ωB97M-V is off by a mean of 0.20 eV (9.8%), which passes the limit of 12% that was set beforehand, as do its trends. It had no case like this one, so this counts as unchecked.", "On 14 measured vertical detachment energies (two thirds of them of metal halides' closed-shell anions), ωB97M-V is off by a mean of 0.13 eV (2.7%), but that is too few to judge. It gave no value for 1 more. Its mean signed error is -2.0%, and its largest is 0.22 eV. Its differences between related molecules are 17% off, and 5 of the 5 that are clearly not zero have the right sign. The other methods' mean errors are PBE0-D3(BJ) 11.1% on 14, r²SCAN-D4 15.0% on 14, B2GP-PLYP-D3(BJ) 5.4% on 14, CCSD(T) 1.2% on 14.", "On 16 measured thresholds of dissociative ionisation (of halomethanes, three hydrides and three carbonyls), ωB97M-V is off by a mean of 0.25 eV (2.1%), which passes the limit of 3% that was set beforehand, as do its trends. It had no case like this one, so this counts as unchecked.", "Vertical affinities and the other thresholds have no check of their own."], "check_of_the_search": "120 of these molecules, of up to 25 atoms, were drawn at random and calculated again from other starts, with twice the search. Of 63 main-group ones, 59 kept their ionisation energies and adiabatic affinity within 0.05 eV (about 0.5% of an ionisation energy), and in 1 a value changed by over 0.2 eV or only one search found the ion. Of 57 with a transition metal, 54 kept their ionisation energies and adiabatic affinity within 0.05 eV (about 0.5% of an ionisation energy), and in none a value changed by over 0.2 eV or only one search found the ion.", "check_in_a_second_code": "Psi4 1.11 repeated ωB97M-V's single points for 56 small molecules drawn at random, from its own first guess and with no search for the electronic state. Of 99 adiabatic ionisation energies and affinities, 88 agree within 0.02 eV (about 0.2% of an ionisation energy, or 1% of an affinity), and 9 differ by over 0.1 eV. In 8 of those Psi4's total energies are the higher, as they would be if it stopped in a higher state. The median difference is 0.3 meV. ", "doubts": ["Some of these results are doubtful; see the notes after them."], "ionisation": {"vertical_ionisation_energy": {"eV": {"ωB97M-V": 13.71, "PBE0-D3(BJ)": 13.34, "r²SCAN-D4": 12.59, "B2GP-PLYP-D3(BJ)": 12.78}, "agreement": "They agree on its sign, and span 1.12 eV (8% of ωB97M-V's).", "of_which_eV": {"spin–orbit": -0.16}}, "adiabatic_ionisation_energy": {"eV": {"ωB97M-V": 13.52, "PBE0-D3(BJ)": 13.18, "r²SCAN-D4": 12.61, "B2GP-PLYP-D3(BJ)": 12.84}, "agreement": "They agree on its sign, and span 0.91 eV (7% of ωB97M-V's).", "of_which_eV": {"zero-point": 0.02, "spin–orbit": -0.17}}, "the_ion's_relaxation_from_the_neutral's_structure_in_ωB97M-V_eV": -0.2, "the_orbital_that_is_emptied_in_ωB97M-V": {"percent_on": {"F 2p": 54, "Ir 5d": 44}, "rms_radius_Å": 1.5, "without_that_electron_it_is_a": "triplet"}}, "attachment": {"vertical_electron_affinity": {"eV": {"ωB97M-V": 5.74, "PBE0-D3(BJ)": 5.36, "r²SCAN-D4": 4.8, "B2GP-PLYP-D3(BJ)": 5.42}, "agreement": "They agree on its sign, and span 0.94 eV (16% of ωB97M-V's).", "of_which_eV": {"spin–orbit": 0.38}}, "adiabatic_electron_affinity": {"eV": {"ωB97M-V": 6.02, "PBE0-D3(BJ)": 5.61, "r²SCAN-D4": 5.15, "B2GP-PLYP-D3(BJ)": 5.73}, "agreement": "They agree on its sign, and span 0.87 eV (14% of ωB97M-V's).", "of_which_eV": {"zero-point": 0.04, "spin–orbit": 0.35}}, "anion's_vertical_detachment_energy": {"eV": {"ωB97M-V": 6.36, "PBE0-D3(BJ)": 5.95, "r²SCAN-D4": 5.33, "B2GP-PLYP-D3(BJ)": 5.96}, "agreement": "They agree on its sign, and span 1.03 eV (16% of ωB97M-V's).", "of_which_eV": {"spin–orbit": 0.37}}, "the_ion's_relaxation_from_the_neutral's_structure_in_ωB97M-V_eV": -0.27, "the_extra_electron's_orbital_in_the_relaxed_anion_in_ωB97M-V": {"percent_on": {"Ir 5d": 59, "F 2p": 39}, "rms_radius_Å": 1.4, "without_that_electron_it_is_a": "quartet"}}, "breaking": {"a_threshold_is": "The least energy that an electron has to bring, for two parts at rest in their lowest forms. An ion can appear later than that, since no barrier or rate of breaking is calculated, and attachment happens only at the molecule's resonances, which aren't calculated either. A negative threshold means that the step gives out energy. To break a bond into neutrals or an ion pair, an electron usually has to excite the molecule first, which can take several eV more than the energy given. Only the breaks that are listed were calculated, and another, such as one within a ligand or the loss of H2 or HX, may need less.", "breaks": [{"parts": [{"species": "IrF5", "name": "iridium pentafluoride", "spins": {"IrF5": "triplet", "IrF5⁺": "quartet", "IrF5⁻": "doublet"}, "in_ωB97M-V_eV": {"adiabatic ionisation energy": 12.27, "adiabatic electron affinity": 5.08}}, {"species": "F", "name": "fluorine atom", "spins": {"F": "doublet", "F⁺": "triplet", "F⁻": "singlet"}, "in_ωB97M-V_eV": {"adiabatic ionisation energy": 17.43, "adiabatic electron affinity": 3.34}}], "thresholds": [{"bond dissociation energy at 0 K": "IrF6 → IrF5 + F", "eV": {"ωB97M-V": 2.86, "PBE0-D3(BJ)": 3.08, "r²SCAN-D4": 3.67, "B2GP-PLYP-D3(BJ)": 3.07}, "agreement": "They agree on its sign, and span 0.81 eV (28% of ωB97M-V's).", "of_which_eV": {"zero-point": -0.1, "spin–orbit": -0.34}}, {"dissociative ionisation": "e⁻ + IrF6 → IrF5⁺ + F + 2 e⁻", "eV": {"ωB97M-V": 15.12, "PBE0-D3(BJ)": 15.02, "r²SCAN-D4": 15.15, "B2GP-PLYP-D3(BJ)": 15.02}, "agreement": "They agree on its sign, and span 0.13 eV (1% of ωB97M-V's).", "of_which_eV": {"zero-point": -0.08, "spin–orbit": -0.04}, "dissociation_energy_of_IrF6⁺_into_these_in_ωB97M-V_eV": 1.6}, {"dissociative ionisation": "e⁻ + IrF6 → IrF5 + F⁺ + 2 e⁻", "eV": {"ωB97M-V": 20.28, "PBE0-D3(BJ)": 20.51, "r²SCAN-D4": 21.19, "B2GP-PLYP-D3(BJ)": 20.44}, "agreement": "They agree on its sign, and span 0.91 eV (4% of ωB97M-V's).", "of_which_eV": {"zero-point": -0.1, "spin–orbit": -0.34}, "dissociation_energy_of_IrF6⁺_into_these_in_ωB97M-V_eV": 6.76}, {"dissociative attachment": "e⁻ + IrF6 → IrF5⁻ + F", "eV": {"ωB97M-V": -2.22, "PBE0-D3(BJ)": -1.66, "r²SCAN-D4": -0.73, "B2GP-PLYP-D3(BJ)": -1.83}, "agreement": "They agree on its sign, and span 1.49 eV (67% of ωB97M-V's).", "of_which_eV": {"zero-point": -0.14, "spin–orbit": -0.38}, "dissociation_energy_of_IrF6⁻_into_these_in_ωB97M-V_eV": 3.79}, {"dissociative attachment": "e⁻ + IrF6 → IrF5 + F⁻", "eV": {"ωB97M-V": -0.48, "PBE0-D3(BJ)": -0.14, "r²SCAN-D4": 0.38, "B2GP-PLYP-D3(BJ)": -0.28}, "agreement": "They disagree on its sign, and span 0.86 eV (179% of ωB97M-V's).", "of_which_eV": {"zero-point": -0.1, "spin–orbit": -0.34}, "dissociation_energy_of_IrF6⁻_into_these_in_ωB97M-V_eV": 5.54}, {"ion pair": "e⁻ + IrF6 → IrF5⁺ + F⁻ + e⁻", "eV": {"ωB97M-V": 11.79, "PBE0-D3(BJ)": 11.8, "r²SCAN-D4": 11.86, "B2GP-PLYP-D3(BJ)": 11.67}, "agreement": "They agree on its sign, and span 0.19 eV (2% of ωB97M-V's).", "of_which_eV": {"zero-point": -0.08, "spin–orbit": -0.04}}]}], "notes": ["In ωB97M-V the lowest dissociative ionisation here is e⁻ + IrF6 → IrF5⁺ + F + 2 e⁻, at 15.12 eV. It's the lowest in the other methods too.", "In ωB97M-V the lowest dissociative attachment here is e⁻ + IrF6 → IrF5⁻ + F, at -2.22 eV. It's the lowest in the other methods too."]}, "structures": [{"species": "IrF6", "spin": "quartet", "⟨S²⟩_in_ωB97M-V": 3.76, "spins_relaxed": ["doublet", "quartet"], "electronic_energies_of_other_low_spins_over_this_one_eV": {"doublet": {"ωB97M-V": 0.53, "PBE0-D3(BJ)": 0.51, "r²SCAN-D4": 0.46, "B2GP-PLYP-D3(BJ)": 0.51, "note": "This is a mixture of spins (⟨S²⟩ is 1.75 in ωB97M-V), so the pure doublet's gap may differ much."}}, "in_ωB97X-D3(BJ)": {"parts": [{"part": "Ir", "count": 1, "Hirshfeld_charge_e": 0.87, "Hirshfeld_spin": 1.86}, {"part": "F", "count": 6, "distances_Å": {"Ir–F": 1.833}, "Hirshfeld_charge_e": -0.15, "Hirshfeld_spin": 0.19}], "angles_degrees": {"F–Ir–F": [90, 180]}, "zero_point_energy_eV": 0.411, "harmonic_wavenumbers_cm⁻¹": "208 210 210 276 277 279 284 286 288 674 674 737 738 738 747", "atoms_Å": "Ir 0.000 0.000 0.000; F -1.469 0.774 -0.776; F -0.456 -1.612 -0.742; F 0.456 1.612 0.742; F 1.469 -0.774 0.776; F 0.995 0.402 -1.486; F -0.995 -0.402 1.485"}}, {"species": "IrF6⁺", "spin": "triplet", "⟨S²⟩_in_ωB97M-V": 2.01, "spins_relaxed": ["singlet", "triplet", "quintet"], "electronic_energies_of_other_low_spins_over_this_one_eV": {"singlet": {"ωB97M-V": 0.25, "PBE0-D3(BJ)": 0.23, "r²SCAN-D4": 0.2, "B2GP-PLYP-D3(BJ)": 0.24, "note": "This is a mixture of spins (⟨S²⟩ is 1.01 in ωB97M-V), so the pure singlet's gap may differ much. It's probably about twice as large."}}, "starts_relaxed": {"by the learned potential": 48, "by DFT": 17}, "in_ωB97X-D3(BJ)": {"parts": [{"part": "Ir", "count": 1, "Hirshfeld_charge_e": 1.07, "Hirshfeld_spin": 1.12}, {"part": "F", "count": 2, "distances_Å": {"Ir–F": 1.813}, "Hirshfeld_charge_e": -0.04, "Hirshfeld_spin": 0.28}, {"part": "F", "count": 4, "distances_Å": {"Ir–F": 1.788}, "Hirshfeld_charge_e": 0.0, "Hirshfeld_spin": 0.08}], "angles_degrees": {"F–Ir–F": [90, 180]}, "zero_point_energy_eV": 0.428, "harmonic_wavenumbers_cm⁻¹": "160 161 223 237 239 273 275 325 359 724 729 789 790 808 808", "atoms_Å": "Ir 0.000 0.000 0.000; F -1.331 0.925 -0.813; F -0.549 -1.497 -0.809; F 0.547 1.498 0.808; F 1.332 -0.924 0.812; F 1.083 0.349 -1.380; F -1.082 -0.349 1.380"}}, {"species": "IrF6⁻", "spin": "triplet", "⟨S²⟩_in_ωB97M-V": 2.01, "spins_relaxed": ["singlet", "triplet"], "electronic_energies_of_other_low_spins_over_this_one_eV": {"singlet": {"ωB97M-V": 0.3, "PBE0-D3(BJ)": 0.3, "r²SCAN-D4": 0.25, "B2GP-PLYP-D3(BJ)": 0.32, "note": "This is a mixture of spins (⟨S²⟩ is 1.00 in ωB97M-V), so the pure singlet's gap may differ much. It's probably about twice as large."}}, "starts_relaxed": {"by the learned potential": 36, "by DFT": 10}, "in_ωB97X-D3(BJ)": {"parts": [{"part": "Ir", "count": 1, "Hirshfeld_charge_e": 0.62, "Hirshfeld_spin": 1.4}, {"part": "F", "count": 4, "distances_Å": {"Ir–F": 1.901}, "Hirshfeld_charge_e": -0.29, "Hirshfeld_spin": 0.07}, {"part": "F", "count": 2, "distances_Å": {"Ir–F": 1.854}, "Hirshfeld_charge_e": -0.23, "Hirshfeld_spin": 0.15}], "angles_degrees": {"F–Ir–F": [90, 180]}, "zero_point_energy_eV": 0.367, "harmonic_wavenumbers_cm⁻¹": "189 199 202 204 227 229 250 289 290 601 617 632 632 670 685", "atoms_Å": "Ir 0.000 0.000 0.000; F -1.519 0.823 -0.794; F -0.479 -1.621 -0.763; F 0.479 1.621 0.763; F 1.520 -0.822 0.794; F 1.034 0.418 -1.540; F -1.033 -0.418 1.541"}}], "notes_on_the_results": {"doubts": ["ωB97M-V lies 0.41 eV outside the other functionals' range for the anion's vertical detachment energy (and over 0.3 eV for the vertical electron affinity, the adiabatic ionisation energy, the vertical ionisation energy and 1 threshold), so the main value is unsure. In smaller compounds of transition metals where it did so, CCSD(T) usually lay towards the others.", "The spin–orbit shift, which is only rough for a transition metal's ions, is 0.38 eV for the vertical electron affinity (and over 0.3 eV for the adiabatic electron affinity, the anion's vertical detachment energy and 4 thresholds)."]}, "run_times": ["ωB97X-D3(BJ) relaxations of a neutral species, with its vibrations, and its single points in four functionals and with spin–orbit coupling, and its ions at that structure, its Hartree–Fock orbitals and its dipole in small fields, in PySCF, 2 runs (6 to 7 atoms): 1,044 to 1,169 s each on 8 vCPUs (AMD EPYC).", "search over the ions' shapes, conformers and spins, with the learned potential OrbMol-v2, 2 runs (6 to 7 atoms): 28 to 36 s each on 4 vCPUs (AMD EPYC).", "ωB97X-D3(BJ) relaxations of a cation, with its vibrations, and its single points in four functionals and with spin–orbit coupling, in PySCF, 2 runs (6 to 7 atoms): 1,605 to 2,190 s each on 8 vCPUs (AMD EPYC).", "ωB97X-D3(BJ) relaxations of an anion, with its vibrations, and its single points in four functionals and with spin–orbit coupling, in PySCF, 2 runs (6 to 7 atoms): 2,016 to 2,241 s each on 8 vCPUs (AMD EPYC).", "ωB97X-D3(BJ) relaxations of a neutral species, with its vibrations, and its single points in four functionals and with spin–orbit coupling, and its ions at that structure, its Hartree–Fock orbitals and its dipole in small fields, in PySCF (1 atoms): 14 s on 4 vCPUs (AMD EPYC).", "ωB97X-D3(BJ) relaxations of a cation, with its vibrations, and its single points in four functionals and with spin–orbit coupling, in PySCF (1 atoms): 10 s on 4 vCPUs (AMD EPYC).", "ωB97X-D3(BJ) relaxations of an anion, with its vibrations, and its single points in four functionals and with spin–orbit coupling, in PySCF (1 atoms): 13 s on 4 vCPUs (AMD EPYC)."]}